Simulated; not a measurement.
{"title": "A matched pair for the selective deposition of Mo: MoCl₅, with SiMe₃(NMe₂) as the inhibitor, on Mo(110) and on SnO₂", "precursor": "MoCl₅ [molybdenum pentachloride]", "inhibitor": "SiMe₃(NMe₂) [(dimethylamino)trimethylsilane]", "co-reactant": "H₂ [hydrogen]", "series": ["Selective deposition: MoCl₅ [molybdenum pentachloride], after SiMe₃(NMe₂) [(dimethylamino)trimethylsilane], on two surfaces. The first is bare Mo(110), and the second is each member in turn"], "method": "Plane-wave PAW DFT, on periodic slabs. Learned potentials quenched any glass and proposed the poses and paths, and r²SCAN+rVV10 refined the lowest, so it gives the structures, bond lengths and charges. The other functionals' energies are single points on those structures, with hybrids only where the slab has a gap. A lower pose or path may exist, and only a few sorts of first reaction were searched. On a layer those were up to three sorts at what is left of the surface, and one attack on the inhibitor.", "known_errors": "Such calculations failed our test of whether they predict a measured selectivity. A kinetic rule, which we fixed beforehand, turned their energies into a call of growth on one surface, on the other, or with no selectivity. It was right for 22 of 50 published cases (44%), where always saying “no selectivity” is right for 25. Of the 25 selective cases it got 6 and had 3 backwards, and it called 9 of the other 25 selective. Where all the functionals agreed it was right for 19 of 38. On 24 further cases it got 11, as does that same guess. This tests the slabs, the energies and that rule together, and says nothing of any one energy's accuracy. The simpler comparisons of rates that are given here weren't tested themselves, and neither they nor the methods' agreement should be read as a forecast of whether or where a film grows. Each surface is one small, ideal patch, which is taken to stay as it is. A rate is that of the most reactive site that was found, however scarce, so a face with few such sites can seem as reactive as one with many. Steps, grain boundaries, dirt, later reactions, the precursor's decomposition in the gas and the growth of nuclei are left out, so a ratio of first steps' rates isn't a film's selectivity. This method's transition states missed our check against measurements: r²SCAN+rVV10 put 18 of 19, mostly of small molecules on silicon and metals, lower against the gas than experiments do, and was off by 0.38 eV on average (76% of their mean size, or 3.7 decades in a rate at 250 °C), and rev-vdW-DF2 by 0.30 eV (59%). A second check judged r²SCAN+rVV10's mean errors by pass marks that we fixed beforehand. Its measurements are mostly of small molecules, and its desorptions mostly of weakly bound ones, near 200 K. The 55 free-energy barriers to desorption from metals were 22% off, mostly too high, which passes, but is no better than guessing one value for all (rev-vdW-DF2 was 30% off, mostly too low, and misses). Without Au and Ag r²SCAN+rVV10's error is 32%, which would miss. The 31 on bare oxides and graphite were 18% off, which passes (rev-vdW-DF2 was 29% off, and misses). The 20 prefactors of desorption were 1.5 decades off, mostly too high, which only just passes, but is no better than guessing one value for all. The 16 free-energy barriers to a first reaction on metals were 26% off, mostly too low, which misses (rev-vdW-DF2 was 26% off, mostly too low, and misses). The 14 free-energy barriers to a layer's decomposition on metals were 51% off, mostly too high, which misses, and is no better than guessing one value for all (rev-vdW-DF2 was 50% off, and misses). The worst was four times too high, in a perfect layer that left its fragments no free site, and 3 more layers gave no value. The 10 chances that a precursor reacts at a collision were 4.2 decades off, too high in 8, which misses, and is no better than guessing one value for all (rev-vdW-DF2 was 4.0 decades off, too high in 8, and misses). About half of those references are our estimates from the dose that saturates a face, whereas the calculation is for its best site. The 12 chances that H₂ or CH₄ reacts at a collision with a metal were 1.6 decades off, too high in 12, which passes (rev-vdW-DF2 was 1.0 decades off, too high in 10, and passes). The 43 full layers' densities were 27% off, which misses. On metals the outcome was right for 42 of 43 molecules that react on heating, and 18 of 27 that leave whole, which misses. Another 5 of its slowest cases hadn't ended. No rate was checked for a precursor of Mo, Ru or Hf, on a native oxide, or for any precursor on a layer.", "definitions": "Energies are electronic ones, in eV, with no zero-point term. A binding energy, a top and a reaction energy count from the surface and the molecule apart, and are negative where they lie lower. A reaction's top is its highest saddle, or what stands in for one, and its products may lie higher still. Its barrier is that top above the whole molecule's bound state, as it's given. No barrier was searched between that state and the gas or a path's start, so the desorption barrier is taken as the binding's size. A reaction's values are those of the site where its path was followed, and its product may lie lower at another. A table of the fastest reaction's rates takes each method's own fastest at each temperature. But on a layer each reaction's way in from the gas was followed too, and gives the top where it's the harder step. A layer's loss counts from the intact layer, with any co-reactant apart. It's that of one of the better-held molecules, so a weaker one may go sooner, and the last ones later. A method that has no value for it is given r²SCAN+rVV10's in the fates. Those and the uptakes are a freshly dosed layer's, before any co-reactant. A star marks what is bound to the surface, and ·H a molecule or ligand that has taken up a hydrogen.", "rates": {"about": "Rates are by transition-state theory, from each named method's energies on r²SCAN+rVV10's structures, with a value for each temperature. The spread is the range of the methods' logarithms. rev-vdW-DF2 and optB88-vdW are close kin, so their agreement shows little. Gases are ideal, with their translation, rigid rotation, symmetry number and spin. Calculated vibrations are r²SCAN+rVV10's harmonic ones, of the whole molecule and of the surface's light atoms that it engages. A small imaginary one counts as real, and any under 50 cm⁻¹ is raised to that. Vibrations from the clean face are r²SCAN+rVV10's harmonic ones for the same sort of state without the inhibitor, so they leave out any entropy that crowding takes. Estimated vibrations come from a rule of ours, which turns a gas's rigid motions into soft vibrations and is fitted to calculated ones, so their prefactors are only typical ones. On 919 calculated states, most of them outside that fit, it misses the free energy's thermal part by 12% on average (about 13-fold in a rate at 280 °C), and by far more with bulky ligands, so it's shifted to match a like calculated state where there is one. Every site is taken to cover 0.2 nm², to match the calculated one, to ignore its neighbours and to trap each molecule that strikes it while it's empty. Desorption follows from that by detailed balance. “At once” marks a constant over kT/h, about 10¹³ s⁻¹, where this theory fails and no spread is given. A reaction's rate is how fast an unreacted site is converted for good, if that were its only reaction. A product can fall back until its by-product leaves, or until a further step uses it up, which is assumed to take a second. Only the time that a site spends unreacted is counted, so a rate can exceed that step's. A reaction with no barrier, whose product lies below the bound molecule, is taken straight from the gas, with no wait as that molecule, so its rate is an upper limit. A layer's group that leaves as a molecule counts as lost only once it's in the gas. An H atom that splits off an arriving molecule on a metal is assumed not to return. The rate includes the wait for a molecule, so it can't exceed the collisions, and methods that all reach that limit may still differ on the barrier. Tunnelling, other conformers and a weakly bound molecule's free gliding are left out, so the spread isn't the whole error. These are single steps on an ideal face, and not rates of growth.", "celsius": [250, 400, 550], "pressures_Pa": {"precursor": 10, "inhibitor": 100, "co-reactant": 100}}, "surfaces": {"Mo(110)": {"is": "bare Mo(110)", "work_function_eV": {"r²SCAN+rVV10": 4.74}}, "SnO₂": {"is": "hydroxylated rutile SnO₂(110), with 4.7 terminal OH and 4.7 bridging OH per nm²", "note": "Binding on this face changes with the number of layers. On the bare slab, split water is bound about 0.1 eV (6%) more weakly than with five or six.", "slab's_band_edges_from_the_vacuum_eV": {"r²SCAN+rVV10": {"highest_filled": -7.49, "lowest_empty": -5.2}, "HSE06-D3(BJ)": {"highest_filled": -8.39, "lowest_empty": -5.0}}}}, "precursor_on_the_clean_surfaces": {"Mo(110)": {"cell": "1.12 nm², 64 atoms before the gas, 3×3 k-points and 510 eV", "doubts": ["Some of these results are doubtful; see the notes after them."], "whole_molecule": {"held_by": "4 bonds between its Mo and the face's Mo and 8 bonds between its Cl and the face's Mo", "shortest_distances_Å": {"its Mo to the face's Mo": 2.58, "its Cl to the face's Mo": 2.41}, "its_most_stretched_bond": "Mo–Cl, by 16%", "bader_charge_of_the_bound_molecule_e": -1.8, "binding_energy_eV": {"r²SCAN+rVV10": -6.78, "rev-vdW-DF2": -6.31, "optB88-vdW": -6.23, "spread": "0.55 eV (8%)"}, "vibrations": "calculated", "desorption": {"log10_prefactor_per_second_at_400_C": 17.4, "log10_rate_constant_per_second": {"r²SCAN+rVV10": [-46.6, -32.3, -23.3], "rev-vdW-DF2": [-42.0, -28.8, -20.4], "optB88-vdW": [-41.3, -28.2, -19.9], "spread": [5.3, 4.1, 3.4]}}}, "fastest_reaction_by_r²SCAN+rVV10_at_400_C": {"equation": "MoCl₅ → MoCl₄* + Cl*", "doubts": ["Some of these results are doubtful; see the notes after them."], "sort": "scission of its Mo–Cl bond", "bader_charge_of_the_gas's_atoms_at_its_end_e": -2.19, "reaction_energy_eV": {"r²SCAN+rVV10": -7.56, "rev-vdW-DF2": -6.98, "optB88-vdW": -6.85, "spread": "0.71 eV (9%)"}, "vibrations": "calculated", "notes_on_the_results": {"doubts": ["No barrier was found on the path to its product, so its rate is an upper limit."]}}, "notes_on_the_results": {"doubts": ["The search for poses also met a reacted state (MoCl₅ → MoCl₃* + Cl* + Cl*) at about -7.7 eV in r²SCAN+rVV10, below the bound molecule and every product on the surface that is given. No path to it is given, so the molecule may be held more firmly than these values and rates suggest."]}}, "SnO₂": {"cell": "1.29 nm², 180 atoms before the gas, 1×1 k-points and 540 eV", "doubts": ["Some of these results are doubtful; see the notes after them."], "whole_molecule": {"held_by": "1 bond between its Mo and the face's O and 5 hydrogen bonds between its Cl and the face's H", "shortest_distances_Å": {"its Mo to the face's O": 1.79, "its Cl to the face's H": 1.93}, "its_most_stretched_bond": "Mo–Cl, by 10%", "bader_charge_of_the_bound_molecule_e": -0.47, "binding_energy_eV": {"r²SCAN+rVV10": -2.03, "rev-vdW-DF2": -1.68, "optB88-vdW": -1.91, "HSE06-D3(BJ)": -2.31, "spread": "0.63 eV (31%)"}, "vibrations": "calculated", "desorption": {"log10_prefactor_per_second_at_400_C": 17.7, "log10_rate_constant_per_second": {"r²SCAN+rVV10": [-0.8, 3.3, 5.9], "rev-vdW-DF2": [2.5, 5.9, 8.1], "optB88-vdW": [0.3, 4.2, 6.7], "HSE06-D3(BJ)": [-3.6, 1.2, 4.2], "spread": [6.1, 4.7, 3.9]}}}, "fastest_reaction_by_r²SCAN+rVV10_at_400_C": {"equation": "O–H* + MoCl₅ → O–MoCl₄* + HCl", "doubts": ["Some of these results are doubtful; see the notes after them."], "sort": "exchange of its Cl with the face's O–H", "lengths_at_its_top_Å": {"O–H, parting": 1.64, "H–Cl, forming": 1.33, "Mo–O, forming": 1.74}, "reaction_energy_with_the_by_product_in_the_gas_eV": {"r²SCAN+rVV10": -0.99, "rev-vdW-DF2": -0.78, "optB88-vdW": -0.95, "HSE06-D3(BJ)": -1.33, "spread": "0.55 eV (56%)"}, "desorption_barrier_of_the_by_product_eV": {"r²SCAN+rVV10": 0.3, "rev-vdW-DF2": 0.28, "optB88-vdW": 0.35, "HSE06-D3(BJ)": 0.32, "spread": "0.07 eV (23%)"}, "vibrations": "calculated", "log10_prefactor_per_second_at_400_C": 13.3, "notes_on_the_results": {"doubts": ["Its saddle is very loose, or another motion's."]}}, "notes_on_the_results": {"doubts": ["One of the face's protons moved to, or well towards, another atom under the bound molecule. The binding includes that, and no barrier to it was searched for."]}}}, "inhibitor_on_the_clean_surfaces": {"Mo(110)": {"cell": "1.12 nm², 64 atoms before the gas, 3×3 k-points and 510 eV", "whole_molecule": {"held_by": "1 bond between its N and the face's Mo", "its_most_stretched_bond": "Si–N, by 5%", "bader_charge_of_the_bound_molecule_e": -0.12, "binding_energy_eV": {"r²SCAN+rVV10": -1.33, "rev-vdW-DF2": -1.1, "optB88-vdW": -1.15, "spread": "0.23 eV (17%)"}, "vibrations": "calculated", "desorption": {"log10_prefactor_per_second_at_400_C": 18.3, "log10_rate_constant_per_second": {"r²SCAN+rVV10": [6.1, 8.9, 10.6], "rev-vdW-DF2": [8.4, 10.6, 12.0], "optB88-vdW": [7.9, 10.3, 11.7], "spread": [2.3, 1.7, 1.4]}}}, "fastest_reaction_by_r²SCAN+rVV10_at_400_C": {"equation": "SiMe₃(NMe₂) → C₅H₁₄NSi* + H*, by C–H scission", "doubts": ["Some of these results are doubtful; see the notes after them."], "sort": "scission of one of its C–H bonds", "lengths_at_its_top_Å": {"C–H, parting": 1.43}, "bader_charge_of_the_gas's_atoms_at_its_end_e": -1.11, "reaction_energy_eV": {"rev-vdW-DF2": -2.03, "optB88-vdW": -1.97}, "vibrations": "calculated", "log10_prefactor_per_second_at_400_C": 12.0, "notes_on_the_results": {"doubts": ["By r²SCAN+rVV10 at 400 °C its H could return within a second, so its rate holds only if that H is carried off.", "Its reaction energy is that of a lower form of the product, to which no way was calculated."]}}, "other_reactions": [{"equation": "SiMe₃(NMe₂) → SiC₄H₁₂N* + CH₃*", "doubts": ["Some of these results are doubtful; see the notes after them."], "r²SCAN+rVV10": {"reaction_energy_eV": -2.36}, "notes_on_the_results": {"doubts": ["At 400 °C its product mostly falls back.", "Its reaction energy is that of a lower form of the product, to which no way was calculated."]}}, {"equation": "SiMe₃(NMe₂) → SiMe₃* + NMe₂*", "doubts": ["Some of these results are doubtful; see the notes after them."], "r²SCAN+rVV10": {"reaction_energy_eV": -2.42}, "notes_on_the_results": {"doubts": ["No path was found.", "On its path the molecule comes near its periodic image, so the values include that contact."]}}]}, "SnO₂": {"cell": "1.29 nm², 180 atoms before the gas, 1×1 k-points and 540 eV", "whole_molecule": {"held_by": "1 hydrogen bond between its N and the face's H", "shortest_distances_Å": {"its N to the face's H": 1.76}, "bader_charge_of_the_bound_molecule_e": 0.07, "binding_energy_eV": {"r²SCAN+rVV10": -0.79, "rev-vdW-DF2": -0.72, "optB88-vdW": -0.92, "HSE06-D3(BJ)": -0.82, "spread": "0.20 eV (25%)"}, "vibrations": "calculated", "desorption": {"log10_prefactor_per_second_at_400_C": 17.5, "log10_rate_constant_per_second": {"r²SCAN+rVV10": [11.1, 12.6, "at once"], "rev-vdW-DF2": [11.8, 13.1, "at once"], "optB88-vdW": [9.8, 12.6], "HSE06-D3(BJ)": [10.8, 12.3, 13.2]}}}, "fastest_reaction_by_r²SCAN+rVV10_at_400_C": {"equation": "O–H* + SiMe₃(NMe₂) → O–SiMe₃* + HNMe₂", "doubts": ["Some of these results are doubtful; see the notes after them."], "sort": "exchange of its NMe₂ with the face's O–H", "lengths_at_its_top_Å": {"H–N, forming": 1.02, "Si–O, forming": 1.82}, "reaction_energy_with_the_by_product_in_the_gas_eV": {"r²SCAN+rVV10": -0.8, "rev-vdW-DF2": -0.69, "optB88-vdW": -0.83, "HSE06-D3(BJ)": -0.89, "spread": "0.20 eV (25%)"}, "desorption_barrier_of_the_by_product_eV": {"r²SCAN+rVV10": 0.41, "rev-vdW-DF2": 0.38, "optB88-vdW": 0.52, "HSE06-D3(BJ)": 0.4, "spread": "0.14 eV (34%)"}, "vibrations": "calculated", "log10_prefactor_per_second_at_400_C": 11.3, "notes_on_the_results": {"doubts": ["Another proposed path, which might be lower, came to nothing in DFT."]}}, "other_reactions": [{"equation": "SiMe₃(NMe₂) → SiC₅H₁₅N(H)*, with what it took from the face in brackets", "r²SCAN+rVV10": {"reaction_energy_eV": -1.0}, "notes_on_the_results": {"doubts": ["No barrier was found.", "At 400 °C its product mostly falls back."]}}]}}, "inhibitor_layers": {"Mo(110)": {"form": "a layer of SiC₅H₁₄N from SiMe₃(NMe₂), held by C–Mo and N–Mo bonds (SiMe₃(NMe₂) → SiC₅H₁₄N* + ½ H₂)", "molecules_in_the_cell": 3, "molecules_per_nm2": 2.0, "height_Å": 5.5, "bonds_to_the_face": {"C–Mo": {"for_each_molecule": 2.3, "mean_Å": 2.36}, "N–Mo": {"for_each_molecule": 1.0, "mean_Å": 2.44}}, "share_of_the_face_hidden_from_above": 0.82, "widest_opening_from_above_Å": 1.9, "widest_opening_with_one_missing_Å": 7.2, "energy_of_adding_the_first_eV": {"r²SCAN+rVV10": -1.64, "optB88-vdW": -1.42}, "loss_by_heat": {"equation": "C₅H₁₄NSi* → CH₂* + C₄H₁₂NSi*", "doubts": ["Only the scission of one of each molecule's Si–C bonds was searched. Its other bonds may part far sooner.", "Some of these results are doubtful; see the notes after them."], "reaction_energy_eV": {"r²SCAN+rVV10": -0.34, "rev-vdW-DF2": -0.27, "optB88-vdW": -0.13, "spread": "0.21 eV (62%)"}, "vibrations": "calculated and estimated", "log10_rate_of_crossing_its_top_per_molecule_per_second": {"r²SCAN+rVV10": [10.1, 10.6, 11.0], "rev-vdW-DF2": [10.3, 10.8, 11.1], "optB88-vdW": [9.4, 10.1, 10.5], "spread": [0.9, 0.7, 0.6]}, "notes_on_the_results": {"doubts": ["By r²SCAN+rVV10 at 400 °C its product mostly falls back, so its rate of crossing is an upper limit on its decomposing by this path.", "In C₅H₁₄NSi* → CH₂* + C₄H₁₂NSi* nothing was followed to the gas. Its products lie where the path ended, which may be far above their lowest places. So the molecule may decompose nearly as fast as it crosses that top."]}}, "loss_by_H₂": {"equation": "C₅H₁₄NSi* + H₂ → SiMe₃(NMe₂) + H*", "doubts": ["Some of these results are doubtful; see the notes after them."], "reaction_energy_with_the_by_product_in_the_gas_eV": {"r²SCAN+rVV10": 0.46, "rev-vdW-DF2": 0.46, "optB88-vdW": 0.58, "spread": "0.12 eV (26%)"}, "vibrations": "calculated", "notes_on_the_results": {"doubts": ["Its path passes through a minimum at -1.47 eV in r²SCAN+rVV10, and its rate includes the wait there, with another state's vibrations standing in for that minimum's.", "This is of H₂'s binding. The bound molecule has a bond far longer than in the gas (H–H, by 25%), so it's only loosely called whole.", "The layer is crowded, in that its weakest molecule gains 0.4 eV less than a lone one in r²SCAN+rVV10. Any one molecule's loss can relieve that, so a fast loss may only thin the layer."]}}}, "SnO₂": {"form": "a layer of SiC₃H₉ from SiMe₃(NMe₂), held by Si–O bonds, in place of some of the face's H (SiMe₃(NMe₂) + H* → SiC₃H₉* + C₂H₇N)", "molecules_in_the_cell": 3, "molecules_per_nm2": 2.3, "height_Å": 3.5, "bonds_to_the_face": {"Si–O": {"for_each_molecule": 1.0, "mean_Å": 1.66}}, "share_of_the_face_hidden_from_above": 0.76, "widest_opening_from_above_Å": 1.6, "widest_opening_with_one_missing_Å": 6.4, "face's_protons_left_in_the_cell": {"O–H": 9}, "energy_of_adding_the_first_eV": {"r²SCAN+rVV10": -0.8, "rev-vdW-DF2": -0.68, "optB88-vdW": -0.83, "HSE06-D3(BJ)": -0.89, "ωB97M-V": -0.83, "spread": "0.21 eV (26%)"}, "loss_by_heat": {"equation": "C₃H₉OSi* + H* → C₃H₁₀OSi", "reaction_energy_with_the_by_product_in_the_gas_eV": {"r²SCAN+rVV10": 2.5, "rev-vdW-DF2": 2.2, "optB88-vdW": 2.47, "HSE06-D3(BJ)": 2.55, "ωB97M-V": 2.59, "spread": "0.39 eV (16%)"}, "vibrations": "calculated", "log10_rate_per_molecule_per_second": {"r²SCAN+rVV10": [-4.3, 0.8, 4.0], "rev-vdW-DF2": [-1.5, 3.0, 5.8], "optB88-vdW": [-4.0, 1.0, 4.2], "HSE06-D3(BJ)": [-4.8, 0.4, 3.7], "ωB97M-V": [-5.2, 0.1, 3.4], "spread": [3.7, 2.9, 2.4]}, "notes_on_the_results": {"doubts": ["Its energy rises all the way to its products, with no transition state."]}}, "notes_on_the_results": {"doubts": ["By r²SCAN+rVV10 this form wouldn't be taken up in 100 s at 100 Pa and then stay for a second, between 100 and 300 °C, so the layer may not form."]}}}, "precursor_on_a_full_layer": {"SnO₂": {"note": "These take the layer as given, though r²SCAN+rVV10 doesn't show it to stay at 250 or 400 or 550 °C.", "cell": "1.29 nm², with 216 atoms in the slab and its layer, 1×1 k-points and a cutoff of 540 eV", "doubts": ["Some of these results are doubtful; see the notes after them."], "whole_molecule": {"held_by": "no bond or hydrogen bond, going by distances", "shortest_distances_Å": {"its Cl to an inhibitor's H": 2.93}, "height_of_its_Mo_above_the_undisturbed_layer's_highest_heavy_atom_Å": 3.2, "bader_charge_of_the_bound_molecule_e": -0.02, "binding_energy_eV": {"r²SCAN+rVV10": -0.4, "rev-vdW-DF2": -0.34, "optB88-vdW": -0.5, "HSE06-D3(BJ)": -0.52, "spread": "0.18 eV (45%)"}, "vibrations": "estimated", "desorption": {"log10_rate_constant_per_second": {"r²SCAN+rVV10": ["at once", "at once", "at once"], "rev-vdW-DF2": ["at once", "at once", "at once"], "optB88-vdW": ["at once", "at once", "at once"], "HSE06-D3(BJ)": [12.9, "at once", "at once"]}}}, "notes_on_the_results": {"doubts": ["D3's coefficients for Mo switch near these structures, by a step of about 0.13 eV for each such atom, so HSE06-D3(BJ)'s values are less sure."]}}}, "precursor_on_a_layer_with_one_molecule_missing": {"Mo(110)": {"note": "These take the layer as given, though r²SCAN+rVV10 doesn't show it to stay at 250 or 400 or 550 °C.", "cell": "1.54 nm², with 130 atoms in the slab and its layer, 2×2 k-points and a cutoff of 510 eV", "not_searched": ["No further reaction was searched, since in the learned potential the precursor reacts freely with the face itself."], "whole_molecule": {"held_by": "bonding of its Mo to the face's Mo and bonding of its Cl to the face's Mo", "shortest_distances_Å": {"its Mo to the face's Mo": 2.63}, "height_of_its_Mo_above_the_undisturbed_layer's_highest_heavy_atom_Å": -2.5, "bader_charge_of_the_bound_molecule_e": -1.97, "binding_energy_eV": {"r²SCAN+rVV10": -7.35, "rev-vdW-DF2": -6.75, "optB88-vdW": -6.74, "spread": "0.61 eV (8%)"}, "vibrations": "estimated", "desorption": {"log10_prefactor_per_second_at_400_C": 18.1, "log10_rate_constant_per_second": {"r²SCAN+rVV10": [-51.4, -35.9, -26.1], "rev-vdW-DF2": [-45.7, -31.4, -22.4], "optB88-vdW": [-45.6, -31.4, -22.4], "spread": [5.8, 4.5, 3.7]}}}, "fastest_reaction_by_r²SCAN+rVV10_at_400_C": {"equation": "MoCl₅ → MoCl₄* + Cl*", "doubts": ["Some of these results are doubtful; see the notes after them."], "sort": "scission of its Mo–Cl bond", "reaction_energy_eV": {"r²SCAN+rVV10": -7.4, "rev-vdW-DF2": -6.86, "optB88-vdW": -6.82, "spread": "0.58 eV (8%)"}, "vibrations": "from the clean face and estimated", "notes_on_the_results": {"doubts": ["No barrier was found on the path to its product, so its rate is an upper limit.", "That nothing hinders its way from the gas is the learned potential's finding alone."]}}, "other_reactions": [{"equation": "MoCl₅ → its products* (Mo–Cl parted)", "doubts": ["Some of these results are doubtful; see the notes after them."], "r²SCAN+rVV10": {"reaction_energy_eV": -7.59}, "notes_on_the_results": {"doubts": ["No barrier was found.", "That nothing hinders its way from the gas is the learned potential's finding alone."]}}]}, "SnO₂": {"note": "These take the layer as given, though r²SCAN+rVV10 doesn't show it to stay at 250 or 400 or 550 °C.", "cell": "1.29 nm², with 204 atoms in the slab and its layer, 1×1 k-points and a cutoff of 540 eV", "doubts": ["Some of these results are doubtful; see the notes after them."], "whole_molecule": {"held_by": "bonding of its Mo to the face's O and hydrogen bonding of its Cl to the face's H", "shortest_distances_Å": {"its Cl to the face's H": 2.28, "its Mo to the face's O": 2.08}, "height_of_its_Mo_above_the_undisturbed_layer's_highest_heavy_atom_Å": -0.3, "bader_charge_of_the_bound_molecule_e": -0.19, "binding_energy_eV": {"r²SCAN+rVV10": -1.43, "rev-vdW-DF2": -1.13, "optB88-vdW": -1.45, "HSE06-D3(BJ)": -1.59, "spread": "0.46 eV (32%)"}, "vibrations": "estimated", "desorption": {"log10_prefactor_per_second_at_400_C": 17.6, "log10_rate_constant_per_second": {"r²SCAN+rVV10": [3.8, 6.9, 8.9], "rev-vdW-DF2": [6.7, 9.1, 10.7], "optB88-vdW": [3.6, 6.8, 8.7], "HSE06-D3(BJ)": [2.2, 5.7, 7.8], "spread": [4.5, 3.4, 2.9]}}}, "fastest_reaction_by_r²SCAN+rVV10_at_400_C": {"equation": "O–H* + MoCl₅ → O–MoCl₄* + HCl", "sort": "exchange of its Cl with the face's O–H", "lengths_at_its_top_Å": {"O–H, parting": 1.26, "H–Cl, forming": 1.52, "Mo–O, forming": 1.87}, "reaction_energy_with_the_by_product_in_the_gas_eV": {"r²SCAN+rVV10": -1.15, "rev-vdW-DF2": -0.9, "optB88-vdW": -1.16, "HSE06-D3(BJ)": -1.49, "spread": "0.59 eV (51%)"}, "desorption_barrier_of_the_by_product_eV": {"r²SCAN+rVV10": 0.25, "rev-vdW-DF2": 0.21, "optB88-vdW": 0.27, "HSE06-D3(BJ)": 0.26, "spread": "0.06 eV (24%)"}, "vibrations": "calculated and from the clean face and estimated", "log10_prefactor_per_second_at_400_C": 13.2}, "other_reactions": [{"equation": "O–[C₃H₉Si]* + MoCl₅ → O–MoCl₄* + [C₃H₉Si]Cl, where the inhibitor's group is in square brackets", "doubts": ["Its way in between the inhibitors wasn't followed all the way from the gas, and may have a higher point.", "Some of these results are doubtful; see the notes after them."], "r²SCAN+rVV10": {"reaction_energy_with_the_by_product_in_the_gas_eV": -0.81}, "notes_on_the_results": {"doubts": ["Its saddle wasn't followed down to the reactants and the products."]}}], "notes_on_the_results": {"doubts": ["D3's coefficients for Mo switch near these structures, by a step of about 0.10 eV for each such atom, so HSE06-D3(BJ)'s values are less sure."]}}}, "comparison": {"about": "These are calculated steps on ideal slabs, and no forecast of whether or where a film grows, even where the methods agree. A rule that we built on such steps called 22 of 50 published cases of selective deposition rightly (44%), where always saying “no selectivity” gets 25. What follows comes from the same states as the rates above. The precursor's uptake is how often an empty site gains it for at least a second. Where the bound molecule stays that long, every collision is assumed to count, less any that a calculated saddle before that state turns back. Otherwise it's the collisions times the chance of its likeliest reaction that leaves its central atom there. It has a range where a product can fall back or carry that atom off, or where the whole molecule, if it ignored its neighbours, would fill most sites but leaves within a second, as the further step that uses that state up takes a second or no time. Where r²SCAN+rVV10 has a by-product leave within that second, its calculated exit is the further step, and gives no range. By our own criterion the inhibitor stays where a lone molecule takes the layer's form within 100 s at 100 Pa, and then can't return to the gas within a second. A form that loses an H to a metal, or an acidic one to a bare metallic nitride's N or a metal's adsorbed O (whose hop to the metal is assumed), stays instead unless it's over 0.2 eV uphill in free energy, with that H adsorbed or gone as H₂ at 0.1 Pa, and always where we lack the H's energy. The layer is then taken to be complete, unless heat removes one of its molecules, or takes one over the top of a scission on a metal (other than a β hydrogen's), within a second, which may only thin it, and the precursor then has no rate. Nor has it where a form that wouldn't last crosses such a top, or loses one of two fragments other than H, sooner than it returns to the gas. Otherwise, where no form stays the surface is taken to be clean, though a few molecules may still break there, and where only another form does, whose layer wasn't calculated, the precursor has no rate. A layer is full by our own cut-off on what a further molecule gains, and a missing molecule's site is as it was before the inhibitor came. Further bonds, cross-links and reactions of a molecule's leftover ligands are left out, and only a few sorts of loss were searched. A form that has given off a by-product is assumed not to return, though on a hydroxylated oxide it might, by taking a neighbouring OH's proton.", "the_inhibitor's_fate": {"Mo(110)": {"note": "These leave out a possible way of decomposing, which wasn't searched.", "r²SCAN+rVV10": ["thins or decomposes", "thins or decomposes", "thins or decomposes"], "rev-vdW-DF2": ["thins or decomposes", "thins or decomposes", "thins or decomposes"], "optB88-vdW": ["thins or decomposes", "thins or decomposes", "thins or decomposes"]}, "SnO₂": {"r²SCAN+rVV10": ["reacts too slowly to stay", "thins or decomposes", "thins or decomposes"], "rev-vdW-DF2": ["reacts too slowly to stay", "reacts too slowly to stay", "reacts too slowly to stay"], "optB88-vdW": ["stays", "thins or decomposes", "thins or decomposes"], "HSE06-D3(BJ)": ["stays", "thins or decomposes", "thins or decomposes"]}}, "log10_of_the_precursor's_uptake_on_Mo(110)_over_that_on_SnO₂": {"without the inhibitor": {"r²SCAN+rVV10": [0.0, 0.0, 0.0], "rev-vdW-DF2": [0.0, 0.0, 0.1], "optB88-vdW": [0.0, 0.0, 0.0], "spread": [0.0, 0.0, 0.1]}}, "at_400_C": {"without the inhibitor": "By r²SCAN+rVV10, on Mo(110) the precursor binds by 6.8 eV and stays, and is assumed to be taken up at every collision, which is an upper limit, as any barrier on its way in is left out. On SnO₂ the precursor is taken up by reacting (O–H* + MoCl₅ → O–MoCl₄* + HCl), at about 10^4 s⁻¹. Its calculated uptake is within tenfold on the two by all 3 methods. It's over 1 s⁻¹ on both by all 3 methods."}}, "run_times": {"about": "Measured hours of all the calculations that this pair draws on, most of which other records share. A card is a GPU.", "programs": ["dft", "dft", "PET-MAD-S 1.6.0", "simple-dftd3 1.7"], "r²SCAN+rVV10": {"core_hours": 2025.55}, "rev-vdW-DF2": {"core_hours": 154.32}, "optB88-vdW": {"core_hours": 149.52}, "HSE06-D3(BJ)": {"core_hours": 158.91, "card_hours": 0.01}, "ωB97M-V": {"core_hours": 75.17, "card_hours": 0.01}, "searches, and other runs": {"core_hours": 667.59, "card_hours": 0.2}}}